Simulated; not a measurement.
{"formula": "HfZrBiP", "space_group": "P-6m2", "property": "relaxed structure and formation energy", "method": {"name": "r²SCAN", "program": "our DFT code", "known_error": "On compounds other than oxides and halides in our tests, it missed measured formation enthalpies by 0.06 eV per atom and volumes by 1.6% on average. Its competing phases and elements may have used any of our builds. Put on one zero, their energies agreed within 0.13 meV per atom in nine of ten, but about one magnetic run in fifty ended in another state."}, "notes": ["A learned potential took the relaxation's first steps, and DFT finished it. No distortion of lower symmetry was looked for, except any that an order of spins or orbitals brings, so the crystal may be unstable against one.", "The hull is built from a list of measured and predicted phases of these elements, in the same method. Most of those were relaxed by a learned potential and then loosely by DFT, which in a few left the potential's cell as it was.", "In our tests the cohesive energies of 22 transition metals missed by 0.4 eV per atom on average, and a compound carries its elements' errors in proportion.", "Without spin–orbit coupling, which lowers free atoms of Tl, Pb, Bi and Po, the cohesive energy is too high.", "The states at the Fermi level are averaged over about 0.1 eV.", "A label such as Bi1 counts that element's sites, in the structure's order."], "values": {"formation_energy_eV_per_atom": -1.02, "energy_above_hull_meV_per_atom": 0, "cohesive_energy_eV_per_atom": 5.45, "band_gap_eV": 0.0, "states_at_fermi_level_per_eV_per_atom": 0.25, "unenhanced_sommerfeld_coefficient_mJ_per_K2_per_mol_of_atoms": 0.58, "density_g_per_cm3": 9.78, "volume_Å3_per_atom": 21.63, "magnetic_order": "none", "formation_energy_with_spin_orbit_eV_per_atom": -1.01, "band_gap_with_spin_orbit_eV": 0.0, "states_at_fermi_level_with_spin_orbit_per_eV_per_atom": 0.22, "dimensions_of_bonding": 3, "is_polar": false, "nearest_neighbours_Å": {"Hf–P": 2.57, "Zr–P": 2.61, "Hf–Bi": 3.01, "Zr–Bi": 3.03}, "neighbours": {"Hf": "3 P at 2.57 Å, 3 Bi at 3.01 Å and 3 Zr at 3.46 Å", "Zr": "3 P at 2.61 Å, 3 Bi at 3.03 Å and 3 Hf at 3.46 Å", "Bi1": "6 Zr at 3.03 Å [trigonal prism]", "Bi2": "6 Hf at 3.01 Å [trigonal prism]", "P": "3 Hf at 2.57 Å and 3 Zr at 2.61 Å [PHf₃Zr₃ octahedron, angles 84 to 97°]"}, "shortest_distances_of_other_pairs_Å": {"Hf–Hf": 3.85, "Zr–Zr": 3.85, "Bi–Bi": 3.85}, "lowest_mixture_of_other_formulas": [{"formula": "Hf2BiP", "space_group": "P6_3/mmc", "share_of_atoms": 0.5, "formation_energy_eV_per_atom": -0.914, "structure_is_by_analogy": true}, {"formula": "Zr2BiP", "space_group": "P6_3/mmc", "share_of_atoms": 0.5, "formation_energy_eV_per_atom": -1.121, "structure_is_by_analogy": true}], "energy_above_that_mixture_meV_per_atom": -3}, "structure": {"cell": {"a": 3.853, "c": 13.461}, "sites": [["Hf", "2g", 0, 0, 0.3498], ["Zr", "2h", "1/3", "2/3", 0.1529], ["Bi", "1a", 0, 0, 0], ["Bi", "1d", "1/3", "2/3", 0.5], ["P", "2i", "2/3", "1/3", 0.2538]], "relaxed_in": "r²SCAN", "before_relaxation": {"source": "a calculated one from the Open Quantum Materials Database", "space_group": "P-6m2", "cell": {"a": 3.852, "c": 13.563}, "sites": [["Hf", "2g", 0, 0, 0.349], ["Zr", "2h", "1/3", "2/3", 0.1535], ["Bi", "1a", 0, 0, 0], ["Bi", "1d", "1/3", "2/3", 0.5], ["P", "2i", "2/3", "1/3", 0.2537]]}}, "notes_on_the_results": {"notes": ["The values with spin–orbit coupling rest on a further run, with no atom moved. All the others leave it out. In our tests on six compounds, our DFT code and VASP differed by 0.01 eV per atom on average in the coupling's effect on the formation energy. The coupling's change in the states at the Fermi level is only rough, above all near a band's edge, since its tetrahedra aren't corrected for the bands' curvature.", "Through its 3 P, Hf shares edges with 3 Zr, and corners with 6 Hf (Hf–P–Hf 97°) and 3 Zr. Through its 3 P, Zr shares edges with 3 Hf, and corners with 3 Hf and 6 Zr (Zr–P–Zr 95°). That count leaves out Bi.", "The formation energy is relative to hcp Hf, ω-Zr (lower in r²SCAN than its usual form), rhombohedral Bi and black P (measured enthalpies usually start from red P or else from white P, which lies higher).", "Another structure of this formula, one from OQMD in space group P6_3mc, is level with the crystal, and has nearly the same volume.", "No lower state came from starting with parallel spins.", "Its electrons could fill whole bands, but these overlap the next by at least 0.72 eV."]}, "run_times": {"relaxation_and_ground_state": ["The learned potential PET-MAD, first guess at the structure, which DFT may not use (8 atoms): 19 s on 4 vCPUs (AMD EPYC).", "Our DFT code, r²SCAN single point, 5 runs (8 atoms): from 11 s (243 k-points, light settings) to 25 s (676 k-points) on 4 vCPUs (AMD EPYC), summing to 90 s.", "Our DFT code, r²SCAN relaxation (8 atoms, 300 k-points, 5 steps): 25 s on 4 vCPUs (AMD EPYC).", "Our DFT code, r²SCAN single point with band energies, 3 runs (8 atoms, 300 k-points): from 18 s (bands at 8 k-points) to 41 s (bands at 123 k-points) on 4 vCPUs (AMD EPYC), summing to 83 s.", "Our DFT code, r²SCAN single point with band energies (8 atoms, 300 k-points, bands at 360 k-points): 23 s on 16 vCPUs (AMD EPYC).", "Our DFT code, r²SCAN single point with density of states (8 atoms, 192 k-points, 1,536-point k-mesh for the density of states): 31 s on 4 vCPUs (AMD EPYC).", "Our DFT code, r²SCAN+SOC single point with density of states (8 atoms, 192 k-points, 1,536-point k-mesh for the density of states): 80 s on 16 vCPUs (AMD EPYC).", "Together these used 44 vCPU-minutes."]}}